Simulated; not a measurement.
{"formula": "Ba2YRhO6", "space_group": "Fm-3m", "property": "plasma frequency and Fermi velocity", "method": {"name": "r²SCAN", "program": "The DFT code and BoltzTraP2 26.3.1", "known_error": "In our tests on 28 metals, its plasma frequencies missed the measured ones by 13% in the median and were mostly too high, most of all in the magnets Fe and FeSn, at 1.7 and 2.6 times the measured."}, "notes": ["BoltzTraP2 interpolated the bands from 328 irreducible k-points. The sums over the Fermi surface are at 300 K, without spin–orbit coupling. The plasma frequency is Drude's, unscreened. All electrons are taken to have one mean free path λ, which isn't calculated. Correlations that make electrons heavier are left out.", "These are the figures of the magnetic order that is given, and can change much with that order.", "The remaining notes are on the crystal's structure and ground state.", "Without a U, r²SCAN can turn an insulating oxide or halide with moments into a metal.", "r²SCAN can give a metal moments that are too large, or that the real one lacks, and can choose the wrong order."], "caution": "The crystal's structure or ground state is in some doubt; see the notes after the results.", "structure": {"cell": {"a": 8.334}, "sites": [["Ba", "8c", 0.25, 0.25, 0.25], ["Y", "4a", 0, 0, 0], ["Rh", "4b", 0.5, 0.5, 0.5], ["O", "24e", 0.2652, 0, 0]], "relaxed_in": "r²SCAN", "starting_structure": "a calculated one from the Alexandria database"}, "values": {"plasma_frequency_eV": 1.55, "rms_fermi_velocity_1e5_m_per_s": 1.94, "resistivity_times_mean_free_path_1e-16_ohm_m2": 44.0, "spin_polarisation_of_current_percent": -100}, "ground_state": {"method": "r²SCAN", "program": "dft", "energy_above_hull_meV_per_atom": 0, "magnetic_order": "ferromagnetic"}, "notes_on_the_results": {"notes": ["The mean plasma frequency is 0.00 eV for the majority spin and 1.55 eV for the minority spin, which add in squares. In these sums the two spins have 0.00 and 0.36 states per eV and atom. With one relaxation time, the current's spin polarisation is 100%, in favour of the minority spin.", "The remaining notes are on the crystal's structure and ground state.", "The Rh ions lie on a symmetry axis and, by a rough count from the net moment, may have their d level partly filled. Uniform strains that split it led to no clearly lower state, but no run started from a Jahn–Teller distortion that alternates from ion to ion. So r²SCAN could have missed a gap that needs such a distortion, or an order of the orbitals or charges.", "The ground state leaves out spin–orbit coupling, which is strong on Rh, and can change or remove the moments, and with them the order and any gap."]}, "run_times": {"this_property": ["r²SCAN single point with band energies, 7 runs (10 atoms, 1,024 k-points, spin-polarised): from 10 s (bands at 29 k-points) to 25 s (bands at 320 k-points) on 16 vCPUs (AMD EPYC), summing to 1.8 min.", "BoltzTraP2, band interpolation and Boltzmann transport, 4 runs (10 atoms, 3 bands): from 4 s (29 irreducible k-points) to 7 s (328 irreducible k-points) on 4 vCPUs (AMD EPYC), summing to 20 s.", "Together these used 30 vCPU-minutes."]}}